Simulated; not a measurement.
{"formula": "Ag2FeNpO6", "space_group": "C2/m", "property": "magnetic ground state among collinear orders", "method": {"name": "r²SCAN+U (U = 2.5 eV on Fe)", "program": "dft", "known_error": "On oxides and halides with a U in our tests, it told rightly whether a magnet has a net moment or is an antiferromagnet in 158 of 184, missed measured ordered moments by 0.3 μB on average, and gave an order to 10 of 11 that really have none."}, "notes": ["The moments are spins alone, and a site's is that within a sphere whose radius is about 0.4 of its atom's shortest bond.", "A label such as O1 counts that element's sites, in the structure's order.", "The values with spin–orbit coupling rest on a further run, with no atom moved and the spins started along c. All the others leave it out.", "In our tests on oxides, the gap in r²SCAN with a U missed measured ones by 0.5 eV on average, and was about as often too wide as too narrow.", "With spin–orbit coupling a gap in r²SCAN+U is usually too narrow, so it needn't be nearer the real one than the gap without."], "caution": "Some of these results are doubtful; see the notes after them.", "values": {"magnetic_order": "antiferromagnetic", "kind_of_order_is_decided_in_this_method": true, "net_moment_μB_per_formula_unit": 0.0, "site_moments_μB": {"Fe": [3.97, -3.97], "Np": [0.07, -0.07], "O1": [0.06, -0.06], "O2": [0.06, -0.06]}, "with_spin_orbit": {"sizes_of_spin_moments_μB": {"Fe": 3.97}}, "without_it_on_the_same_k_points": {"sizes_of_spin_moments_μB": {"Fe": 3.97}}, "list_of_orders": [{"order": "the ground state's order (spins opposed in all of the Fe–Fe pairs at 5.53 Å, half at 5.57 Å and all at 5.68 Å)", "energy_meV_per_magnetic_atom": -9.7}, {"order": "spins opposed in none of the Fe–Fe pairs at 5.53 Å, all at 5.57 Å and none at 5.68 Å", "energy_meV_per_magnetic_atom": -9.7}, {"order": "parallel spins", "energy_meV_per_magnetic_atom": 0}, {"order": "spins opposed in none of the Fe–Fe pairs at 5.53 Å, half at 5.57 Å and all at 5.68 Å", "energy_meV_per_magnetic_atom": 9.9}]}, "structure": {"cell": {"a": 9.58, "b": 5.682, "c": 5.531, "beta": 125.15}, "sites": [["Ag", "4i", 0.2485, 0, 0.7585], ["Fe", "2a", 0, 0, 0], ["Np", "2d", 0, 0.5, 0.5], ["O", "4i", 0.2496, 0, 0.3444], ["O", "8j", 0.049, 0.248, 0.8]], "relaxed_in": "r²SCAN+U (U = 2.5 eV on Fe)", "starting_structure": "a calculated one from the Alexandria database"}, "ground_state": {"method": "r²SCAN+U", "program": "dft", "energy_above_hull_meV_per_atom": 52}, "notes_on_the_results": {"notes": ["By their coarse meshes of k-points, the list's energies can be several meV off.", "Spins are opposed in all of the Fe–Fe pairs at 5.53 Å and in half at 5.57 Å. The spins form alternating (1 1 −1) layers, 4.0 Å apart.", "This is the lowest state found from seven collinear starts. The list's distances and energies, per Fe, are from rougher runs with fewer k-points, on the structure relaxed from parallel spins. With the full k-points, and relaxed only where that promised a gain, this state lies 9.8 meV per Fe below parallel spins. Relaxing this order promised next to no gain, so its structure is the one to which the parallel start relaxed. The list leaves out further states, from +10.1 up."]}}